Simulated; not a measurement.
{"material": "ZrO2 with Ce on 6.25% of the cation sites, as a (001) film at -2% biaxial strain", "series": ["Fluorite oxides with 2 Ce on cation sites, in a cell of 32 formula units, as a (001) film at -2% strain: the host changes", "ZrO2 with 2 X on cation sites, in a cell of 32 formula units, as a (001) film at -2% strain: the element X changes", "ZrO2 with 2 Ce on cation sites, in a cell of 32 formula units, as a (001) film: the strain changes", "ZrO2 with n Ce on cation sites, in a cell of 32 formula units, as a (001) film at -2% strain: the number n changes"], "method": "Plane-wave PAW DFT in our DFT code, with static nuclei, in a neutral periodic cell of 32 formula units, Zr30Ce2O64. Structures were searched with the learned potential PET-MAD, which also proposed the steps, and relaxed on r²SCAN+rVV10's forces at the k-point (¼, ¼, ¼). Values in r²SCAN, PBEsol and LDA are each relaxed again in that functional, on its own lattice, and HSE06's are single points on the r²SCAN+rVV10 structures. Energies, gaps and charges are taken on four k-points that include Γ, after a search for lower electronic states, which also tries spin in the main method, and in the others if the gap is narrow. A gap is between the last filled and the first empty level there, a defect's included. The smooth cutoff is centred at 570 eV, or 510 eV in HSE06. The film is a bulk cell with no surfaces, whose plane is held at this strain from the same composition's stress-free polar phase (positive is tensile). It can stretch and shear out of that plane. The polar phase's long axis is a, its polar and spacer layers alternate along b, and its polar axis is c. Space groups are those of the pure oxides. Each phase was tested for a plateau by relaxing its atoms further, towards 0.001 eV/Å, and then its cell if they moved, and any fall of over 0.5 meV per formula unit was kept. The cations are in one fixed quasi-random arrangement. Coordinations are Hoppe's effective ones, with their weighted bond lengths. The search for the tetragonal phase leans against forms in which Hf and Zr lose their eighth bond, and of two searches for a sevenfold phase, one that keeps it whole is preferred to one that half collapses. Each rival phase is clamped to the same plane, in the lowest of the orientations that fit it best. The polar phase has the film's named orientation, and is listed again in its own lowest one, which is the fair match for its rivals. Lattices are in the first one's axes. The orientations that are tried follow the pure phase's shape and symmetry, so with dopants or vacancies an untried one can lie lower. The other methods keep the main one's orientations, which needn't be their lowest, as the functionals differ in how far they favour a denser one. A phase that wasn't found may last in an orientation that fits less well. Two cells' levels are lined up by the mean electrostatic potential at their O atoms. There is no vibrational, surface or interface energy.", "known_errors": ["The checks against measurements give mean differences, for r²SCAN+rVV10 unless another method is named. Our marks were set beforehand. A value's is in brackets, and changes between compositions or stresses have to be within 50% of their size, with 80% going the right way.", "The polar phase's lattice constants, against measured ones of HfO2 with Ce, Y or Zr and of ZrO2: 0.6% off on 16 values (mark 1%). This met our marks.", "The HSE06 gap, against a film of Hf0.5Zr0.5O2: 6% too high on 1 value (mark 10%). This met our marks.", "The tetragonal phase's energy over the monoclinic's at 0 K, against the heats of that change in hot HfO2 and ZrO2: 28% too high on 2 values (mark 30%); the change is 98% off. This missed our marks.", "Whether the dopants with which one lab found a high remanent polarisation (Y, La, Sr, Ba, Nd, Sm and Er) favour polar over monoclinic HfO2, at 6.25%, more than those with a low one (Al, Ga, In, Mg, Co and Ni): 42 of 42 pairs go the right way. This met our marks. The order within either group wasn't tested.", "Which way HfO2's phases move with more Y, Sr, Ba, Mg or Ce, against experiment: 5 of 6 go the right way. This met our marks. The wrong one is Mg's.", "Other dopants weren't checked, nor the effects of vacancies or strain.", "VASP's r²SCAN+rVV10 differs by 6% on 23 energies (of 36 meV per formula unit on average).", "In undoped crystals, on 33 energies (of 47 meV per formula unit on average), the differences from the RPA are 6% for r²SCAN+rVV10, 33% for r²SCAN, 13% for PBEsol, 35% for LDA and 50% for HSE06.", "A doped cell's stress-free phases are searched twice, the second time harder. So a lower form may remain.", "Another quasi-random arrangement of the dopants changed 84 energies between phases by 24% on average, and 28 meV per formula unit at most."], "energy_over_the_polar_phase_meV_per_formula_unit": {"monoclinic (P2₁/c)": {"r²SCAN+rVV10": -10.8, "r²SCAN": -26.3, "PBEsol": -27.0, "LDA": -11.7, "HSE06": -35.6, "methods_agree_on_the_sign": "yes"}, "antipolar orthorhombic (Pbca)": {"r²SCAN+rVV10": -39.1, "r²SCAN": -33.5, "PBEsol": -35.2, "LDA": -39.1, "HSE06": -28.5, "methods_agree_on_the_sign": "yes"}, "tetragonal (P4₂/nmc)": {"r²SCAN+rVV10": 5.1, "r²SCAN": 11.7, "PBEsol": 1.3, "LDA": -20.8, "HSE06": 10.9, "methods_agree_on_the_sign": "no"}, "best-oriented polar": {"r²SCAN+rVV10": -23.8, "r²SCAN": -22.3, "PBEsol": -22.7, "LDA": -24.6, "HSE06": -20.2, "methods_agree_on_the_sign": "yes"}}, "lowest_of_these": {"r²SCAN+rVV10": "antipolar", "r²SCAN": "antipolar", "PBEsol": "antipolar", "LDA": "antipolar", "HSE06": "monoclinic"}, "changes": {"from": "ZrO2 with Ce on 6.25% of the cation sites, as a (001) film at 0% biaxial strain", "the monoclinic (P2₁/c) phase's energy over that of the polar phase in the film's named orientation, in meV per formula unit": {"r²SCAN+rVV10": 5.5, "r²SCAN": 3.5, "PBEsol": 6.8, "LDA": 9.1, "HSE06": 5.3, "methods_agree_on_the_sign": "yes"}, "the antipolar orthorhombic (Pbca) phase's energy over that of the polar phase in the film's named orientation, in meV per formula unit": {"r²SCAN+rVV10": -30.3, "r²SCAN": -29.0, "PBEsol": -28.8, "LDA": -30.5, "HSE06": -26.4, "methods_agree_on_the_sign": "yes"}, "the tetragonal (P4₂/nmc) phase's energy over that of the polar phase in the film's named orientation, in meV per formula unit": {"r²SCAN+rVV10": -17.2, "r²SCAN": -13.6, "PBEsol": -20.3, "LDA": -30.2, "HSE06": -16.9, "methods_agree_on_the_sign": "yes"}, "the best-oriented polar phase's energy over that of the polar phase in the film's named orientation, in meV per formula unit": {"r²SCAN+rVV10": -23.8, "r²SCAN": -22.3, "PBEsol": -22.7, "LDA": -24.6, "HSE06": -20.2, "methods_agree_on_the_sign": "yes"}, "the polar phase's gap, in eV": {"r²SCAN+rVV10": 0.09, "r²SCAN": 0.09, "PBEsol": 0.08, "LDA": 0.08, "HSE06": 0.13, "methods_agree_on_the_sign": "yes"}, "the polar phase's last filled and first empty levels, in eV": {"HSE06": [0.03, 0.16]}}, "phases": {"polar orthorhombic (Pca2₁)": {"search": "PET-MAD relaxed 17 starts, of which 17 kept this phase, and r²SCAN+rVV10 refined 1.", "r²SCAN+rVV10": {"a_b_c_A": [5.183, 4.986, 5.182], "angles_deg": [89.6, 90.0, 90.0], "volume_per_cation_site_A3": 33.48, "by_element": {"Ce": {"coordination": 6.7, "bond_A": 2.249, "bader_charge_e": 2.41}, "Zr": {"coordination": 6.8, "bond_A": 2.133, "bader_charge_e": 2.69}, "O": {"coordination": 3.4, "bond_A": 2.136, "bader_charge_e": -1.33}}, "mean_anion_shifts_from_fluorite_A": {"tetragonal_along_a": 0.339, "polar_along_c": 0.294, "antipolar_along_c": 0.291}, "mean_stress_in_the_plane_GPa": -9.5, "rms_shift_from_the_pure_phase_A": 0.07}, "r²SCAN": {"a_b_c_A": [5.199, 4.997, 5.194], "angles_deg": [89.7, 90.0, 90.0]}, "PBEsol": {"a_b_c_A": [5.168, 4.976, 5.172], "angles_deg": [89.6, 90.0, 90.0]}, "LDA": {"a_b_c_A": [5.124, 4.942, 5.136], "angles_deg": [89.6, 90.0, 90.0]}, "gap_eV": {"r²SCAN+rVV10": 2.46, "r²SCAN": 2.42, "PBEsol": 2.17, "LDA": 2.23, "HSE06": 4.11}}, "monoclinic (P2₁/c)": {"search": "PET-MAD relaxed 20 starts, of which 20 kept this phase, and r²SCAN+rVV10 refined 4.", "r²SCAN+rVV10": {"a_b_c_A": [5.183, 4.986, 5.385], "angles_deg": [97.7, 90.0, 90.0], "volume_per_cation_site_A3": 34.48, "by_element": {"Ce": {"coordination": 6.6, "bond_A": 2.232, "bader_charge_e": 2.4}, "Zr": {"coordination": 6.6, "bond_A": 2.126, "bader_charge_e": 2.68}, "O": {"coordination": 3.4, "bond_A": 2.13, "bader_charge_e": -1.33}}, "mean_stress_in_the_plane_GPa": -9.5}, "r²SCAN": {"a_b_c_A": [5.199, 4.997, 5.431], "angles_deg": [97.9, 90.0, 90.0]}, "PBEsol": {"a_b_c_A": [5.168, 4.976, 5.403], "angles_deg": [98.1, 90.0, 90.0]}, "LDA": {"a_b_c_A": [5.124, 4.942, 5.345], "angles_deg": [98.1, 90.0, 90.0]}, "gap_eV": {"r²SCAN+rVV10": 2.69, "r²SCAN": 2.64, "PBEsol": 2.39, "LDA": 2.45, "HSE06": 4.33}, "last_filled_and_first_empty_levels'_shifts_from_the_polar_phase_eV": {"HSE06": [-0.14, 0.09]}}, "antipolar orthorhombic (Pbca)": {"search": "PET-MAD relaxed 19 starts, of which 19 kept this phase, and r²SCAN+rVV10 refined 1.", "r²SCAN+rVV10": {"a_b_c_A": [5.183, 4.986, 5.285], "angles_deg": [90.0, 90.2, 90.0], "volume_per_cation_site_A3": 34.14, "by_element": {"Ce": {"coordination": 6.8, "bond_A": 2.265, "bader_charge_e": 2.41}, "Zr": {"coordination": 6.8, "bond_A": 2.152, "bader_charge_e": 2.69}, "O": {"coordination": 3.4, "bond_A": 2.155, "bader_charge_e": -1.34}}, "mean_stress_in_the_plane_GPa": 0.1}, "r²SCAN": {"a_b_c_A": [5.199, 4.997, 5.295], "angles_deg": [90.0, 90.2, 90.0]}, "PBEsol": {"a_b_c_A": [5.168, 4.976, 5.273], "angles_deg": [90.0, 90.2, 90.0]}, "LDA": {"a_b_c_A": [5.124, 4.942, 5.235], "angles_deg": [90.0, 90.2, 90.0]}, "gap_eV": {"r²SCAN+rVV10": 2.52, "r²SCAN": 2.47, "PBEsol": 2.24, "LDA": 2.31, "HSE06": 4.13}, "last_filled_and_first_empty_levels'_shifts_from_the_polar_phase_eV": {"HSE06": [-0.15, -0.13]}}, "tetragonal (P4₂/nmc)": {"search": "PET-MAD relaxed 18 starts, of which 18 kept this phase, and r²SCAN+rVV10 refined 2.", "r²SCAN+rVV10": {"a_b_c_A": [5.183, 4.986, 5.145], "volume_per_cation_site_A3": 33.24, "by_element": {"Ce": {"coordination": 7.7, "bond_A": 2.282, "bader_charge_e": 2.41}, "Zr": {"coordination": 6.9, "bond_A": 2.153, "bader_charge_e": 2.7}, "O": {"coordination": 3.5, "bond_A": 2.16, "bader_charge_e": -1.34}}, "mean_stress_in_the_plane_GPa": -7.2, "rms_shift_from_the_pure_phase_A": 0.07, "share_of_Hf_and_Zr_with_eight_bonds_of_those_that_vacancies_allow": 1}, "r²SCAN": {"a_b_c_A": [5.199, 4.997, 5.157]}, "PBEsol": {"a_b_c_A": [5.168, 4.976, 5.129]}, "LDA": {"a_b_c_A": [5.124, 4.942, 5.087]}, "gap_eV": {"r²SCAN+rVV10": 2.83, "r²SCAN": 2.79, "PBEsol": 2.52, "LDA": 2.57, "HSE06": 4.35}, "last_filled_and_first_empty_levels'_shifts_from_the_polar_phase_eV": {"HSE06": [-0.19, 0.05]}}, "best-oriented polar": {"search": "PET-MAD relaxed 18 starts, of which 18 kept this phase, and r²SCAN+rVV10 refined 2.", "r²SCAN+rVV10": {"a_b_c_A": [5.183, 4.986, 5.309], "volume_per_cation_site_A3": 34.3, "by_element": {"Ce": {"coordination": 6.7, "bond_A": 2.263, "bader_charge_e": 2.41}, "Zr": {"coordination": 6.7, "bond_A": 2.147, "bader_charge_e": 2.69}, "O": {"coordination": 3.4, "bond_A": 2.15, "bader_charge_e": -1.34}}, "mean_stress_in_the_plane_GPa": -1.0}, "r²SCAN": {"a_b_c_A": [5.199, 4.997, 5.326]}, "PBEsol": {"a_b_c_A": [5.168, 4.976, 5.295]}, "LDA": {"a_b_c_A": [5.124, 4.942, 5.252]}, "gap_eV": {"r²SCAN+rVV10": 2.4, "r²SCAN": 2.35, "PBEsol": 2.11, "LDA": 2.18, "HSE06": 4.02}, "last_filled_and_first_empty_levels'_shifts_from_the_polar_phase_eV": {"HSE06": [-0.04, -0.13]}}, "non-polar orthorhombic (Pbcn)": {"not_found": "It wasn't found without stress, so it wasn't tried as a film."}}, "r²SCAN+rVV10_structure_of_the_polar_phase": {"cell_A": [[10.366, 0.0, 0.0], [0.0, 9.972, 0.0], [-0.003, 0.064, 10.364]], "fractional_positions": {"Ce": "0.0105 0.0007 0.0071; 0.2404 0.5029 0.2562", "Zr": "0.0154 0.0106 0.4995; 0.9826 0.2426 0.2519; 0.9833 0.2414 0.7511; 0.0155 0.5109 0.9979; 0.0129 0.5108 0.5040; 0.9831 0.7382 0.2514; 0.9840 0.7389 0.7461; 0.2383 0.0108 0.2541; 0.2331 0.0107 0.7481; 0.2663 0.2378 0.9951; 0.2666 0.2393 0.5024; 0.2340 0.5089 0.7501; 0.2677 0.7385 0.9990; 0.2663 0.7455 0.5036; 0.5167 0.0083 0.9978; 0.5172 0.0112 0.4997; 0.4862 0.2390 0.2464; 0.4848 0.2406 0.7499; 0.5150 0.5086 0.9985; 0.5156 0.5113 0.4998; 0.4859 0.7453 0.2495; 0.4842 0.7416 0.7497; 0.7348 0.0106 0.2496; 0.7344 0.0094 0.7487; 0.7640 0.2445 0.9994; 0.7662 0.2422 0.4998; 0.7330 0.5103 0.2499; 0.7328 0.5091 0.7477; 0.7641 0.7368 0.9969; 0.7649 0.7428 0.4996", "O": "0.1345 0.1481 0.1291; 0.1197 0.1511 0.3768; 0.1299 0.1480 0.6250; 0.1223 0.1499 0.8713; 0.0610 0.4110 0.1791; 0.1796 0.4123 0.4504; 0.0615 0.4156 0.6894; 0.1859 0.4133 0.9355; 0.1255 0.6552 0.1215; 0.1166 0.6505 0.3808; 0.1318 0.6468 0.6260; 0.1189 0.6456 0.8731; 0.0690 0.9141 0.2049; 0.1888 0.9190 0.4415; 0.0645 0.9124 0.6827; 0.1889 0.9078 0.9271; 0.3835 0.0998 0.1237; 0.3714 0.1085 0.3755; 0.3822 0.1053 0.6241; 0.3696 0.1017 0.8731; 0.3200 0.3303 0.1708; 0.4256 0.3495 0.4192; 0.3151 0.3377 0.6827; 0.4349 0.3385 0.9283; 0.3883 0.6110 0.1220; 0.3732 0.6153 0.3815; 0.3816 0.6048 0.6268; 0.3685 0.6034 0.8747; 0.3158 0.8399 0.1821; 0.4344 0.8457 0.4296; 0.3165 0.8397 0.6827; 0.4371 0.8376 0.9312; 0.6314 0.1467 0.1245; 0.6192 0.1485 0.3752; 0.6323 0.1473 0.6251; 0.6169 0.1460 0.8752; 0.5642 0.4126 0.1795; 0.6816 0.4120 0.4318; 0.5644 0.4110 0.6789; 0.6830 0.4122 0.9290; 0.6331 0.6475 0.1257; 0.6186 0.6483 0.3754; 0.6308 0.6473 0.6250; 0.6177 0.6455 0.8744; 0.5695 0.9123 0.1804; 0.6846 0.9125 0.4286; 0.5656 0.9121 0.6800; 0.6865 0.9111 0.9301; 0.8764 0.1132 0.1311; 0.8685 0.1051 0.3767; 0.8819 0.1052 0.6250; 0.8618 0.1109 0.8721; 0.8129 0.3420 0.1826; 0.9327 0.3418 0.4306; 0.8151 0.3407 0.6792; 0.9348 0.3380 0.9341; 0.8794 0.6043 0.1243; 0.8670 0.6061 0.3748; 0.8792 0.6052 0.6244; 0.8673 0.5991 0.8729; 0.8244 0.8477 0.1698; 0.9337 0.8395 0.4332; 0.8148 0.8397 0.6790; 0.9313 0.8280 0.9216"}}, "run_times": ["one phase's search with PET-MAD, and its r²SCAN+rVV10 relaxations in our DFT code, 10 runs (96 atoms): 181 to 484 s each on 4 vCPUs (AMD EPYC).", "tighter r²SCAN+rVV10 relaxations of the phases in our DFT code, 6 runs (96 atoms): 40 to 159 s each on 8 vCPUs (AMD EPYC, Intel Xeon).", "one phase's r²SCAN+rVV10 relaxations in our DFT code as a clamped film, with starts and steps from PET-MAD, 5 runs (96 atoms): 133 to 344 s each on 8 vCPUs (AMD EPYC, Intel Xeon).", "r²SCAN+rVV10 single points in our DFT code, with a search for lower electronic states and Bader charges (96 atoms): 1,087 s on 8 vCPUs (AMD EPYC).", "the phases, bands and saddle relaxed again in r²SCAN, in our DFT code, with steps from PET-MAD (96 atoms): 2,423 s on 8 vCPUs (AMD EPYC).", "tighter r²SCAN relaxations of the phases in our DFT code (96 atoms): 505 s on 8 vCPUs (Intel Xeon).", "r²SCAN single points in our DFT code, with a search for lower electronic states (96 atoms): 881 s on 8 vCPUs (AMD EPYC).", "the phases, bands and saddle relaxed again in PBEsol, in our DFT code, with steps from PET-MAD (96 atoms): 1,226 s on 8 vCPUs (AMD EPYC).", "tighter PBEsol relaxations of the phases in our DFT code (96 atoms): 212 s on 8 vCPUs (Intel Xeon).", "PBEsol single points in our DFT code, with a search for lower electronic states (96 atoms): 511 s on 8 vCPUs (AMD EPYC 9755).", "the phases, bands and saddle relaxed again in LDA, in our DFT code, with steps from PET-MAD (96 atoms): 1,302 s on 8 vCPUs (AMD EPYC).", "tighter LDA relaxations of the phases in our DFT code (96 atoms): 211 s on 8 vCPUs (Intel Xeon).", "LDA single points in our DFT code, with a search for lower electronic states (96 atoms): 606 s on 8 vCPUs (Intel Xeon).", "HSE06 single points in our DFT code, with a search for lower electronic states (96 atoms): 87 s on one H100."]}